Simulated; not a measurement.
{"formula": "YSc3Mg2", "space_group": "P4/mmm", "property": "a calculation that gave no result", "of": {"calculation": "magnetocrystalline anisotropy", "settings": {"functional": "r2SCAN", "self-consistent": false}}, "method": {"name": "magnetocrystalline anisotropy, for the crystal as relaxed in r²SCAN", "program": "dft"}, "caution": "The crystal's structure or ground state is in some doubt; see the notes after the results.", "structure": {"cell": {"a": 3.54, "c": 12.115}, "sites": [["Y", "1a", 0, 0, 0], ["Sc", "1d", 0.5, 0.5, 0.5], ["Sc", "2h", 0.5, 0.5, 0.1935], ["Mg", "2g", 0, 0, 0.3481]], "relaxed_in": "r²SCAN", "starting_structure": "a calculated one from the Alexandria database"}, "ground_state": {"method": "r²SCAN", "program": "dft", "energy_above_hull_meV_per_atom": 56, "magnetic_order": "antiferromagnetic"}, "notes_on_the_results": {"notes": ["The anisotropy is not settled, since the spins' response to spin–orbit coupling could not be solved.", "The remaining notes are on the crystal's structure and ground state.", "DFT often gives a metal weak moments that the real one lacks, so this one's may not be real.", "In its magnetic order, a distortion strains the crystal by up to 0.6%, which is averaged out in the structure that is given."]}, "run_times": {"this_calculation": ["r²SCAN single point with force-theorem magnetic anisotropy, stopped by an error (12 atoms, 162 k-points, spin-polarised): 33 s on 16 vCPUs (AMD EPYC)."]}}